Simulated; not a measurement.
{"series": "Wet etching by HF, with 3 further water molecules: Si–GeH₃, with H or GeH₃ on the centre", "what_changes": "the number of GeH₃ groups on the centre", "about": "These values are gathered from the members' own records, and the series may have further members that aren't given here. A pair of members is compared in the methods that have both. The methods disagree on it if two put it in opposite orders, each by more than any stated margin, and it's otherwise too close to tell if one is within that margin. Signs are counted likewise. A percentage is null where the mean size is within the margin. Agreement between methods doesn't show that they're right.", "quantities": [{"quantity": "the free-energy barrier at 25 °C, in kJ/mol, as the largest rise from the separate reactants, their complex or an intermediate", "methods_and_checks": ["Each cluster is a free molecule, whose name gives the bond that breaks after a dash, or as atoms 1 and 2 of its SMILES, and one step's rate isn't a film's etch rate. The functionals' values are def2-TZVPD single points by PySCF 2.15.1, in SMD water unless another continuum is named, on B3LYP-D4's structures, which a learned potential proposed, and with B3LYP-D4's vibrations. Any CCSD(T) is Psi4 1.11's DLPNO, with MP2's correction to the basis limit and ωB97M-V's solvation. The separate reactants are the cluster alone, and the etchant with its waters, each at 1 mol/L but for water, which is pure. Every method's barrier is along the path whose top is the lowest found by ωB97M-V, though it may start from a minimum beside that path, and every method's highest free energy is on that same path, which needn't be the lowest by the other methods. These calculations missed their check against measurements. ωB97M-V's barriers are 13 kJ/mol (17%) off on average for molecules in water, and order 49 of 53 clearly different pairs rightly, but its differences are about as far off as the measured ones are large. Against films' etch rates it's 27 kJ/mol (30%) off for Si, Ge and their compounds, and 44 (54%) too low for metals' oxides. It orders only 24 of 35 clear pairs of films rightly, and wrongly makes nitride faster than silica in dilute HF, and Ge slower than Si in H₂O₂."], "members": [{"member": "SiH₃–GeH₃", "note": "Associative.", "ωB97M-V": 85.1, "PBE0-D3(BJ)": 89.1, "r²SCAN-D4": 82.4, "LC-ωPBE-D3(BJ)": 101.2, "CCSD(T)": 95.4, "ωB97M-V in C-PCM": 94.0}, {"member": "SiH₂(GeH₃)–GeH₃", "note": "Associative.", "ωB97M-V": 91.3, "PBE0-D3(BJ)": 94.5, "r²SCAN-D4": 90.7, "LC-ωPBE-D3(BJ)": 104.0, "CCSD(T)": 104.1, "ωB97M-V in C-PCM": 108.5}, {"member": "SiH(GeH₃)₂–GeH₃", "note": "Associative.", "ωB97M-V": 105.8, "PBE0-D3(BJ)": 110.5, "r²SCAN-D4": 105.0, "LC-ωPBE-D3(BJ)": 122.6, "ωB97M-V in C-PCM": 124.8}, {"member": "Si(GeH₃)₃–GeH₃", "note": "Associative. Its record lists a doubt.", "ωB97M-V": 123.2, "PBE0-D3(BJ)": 131.9, "r²SCAN-D4": 125.3, "LC-ωPBE-D3(BJ)": 144.1, "ωB97M-V in C-PCM": 143.8}], "agreement": {"margin": 4.0, "all methods": {"on_each_member's_sign": {"agree": 4, "disagree": 0}, "on_each_pair's_order": {"agree": 5, "disagree": 0, "too_close_to_tell": 1}}, "PBE0-D3(BJ) against ωB97M-V": {"on_each_member's_sign": {"agree": 4, "disagree": 0}, "on_each_pair's_order": {"agree": 6, "disagree": 0}, "mean_difference": 5.15, "mean_absolute_difference_as_percent_of_the_mean_size": 5.1, "mean_absolute_difference_in_changes_between_members_as_percent_of_their_mean_size": 13.4}, "r²SCAN-D4 against ωB97M-V": {"on_each_member's_sign": {"agree": 4, "disagree": 0}, "on_each_pair's_order": {"agree": 6, "disagree": 0}, "mean_difference": -0.5, "mean_absolute_difference_as_percent_of_the_mean_size": 1.5, "mean_absolute_difference_in_changes_between_members_as_percent_of_their_mean_size": 11.3}, "LC-ωPBE-D3(BJ) against ωB97M-V": {"on_each_member's_sign": {"agree": 4, "disagree": 0}, "on_each_pair's_order": {"agree": 5, "disagree": 0, "too_close_to_tell": 1}, "mean_difference": 16.6, "mean_absolute_difference_as_percent_of_the_mean_size": 16.4, "mean_absolute_difference_in_changes_between_members_as_percent_of_their_mean_size": 19.6}, "ωB97M-V in C-PCM against ωB97M-V": {"on_each_member's_sign": {"agree": 4, "disagree": 0}, "on_each_pair's_order": {"agree": 6, "disagree": 0}, "mean_difference": 16.4, "mean_absolute_difference_as_percent_of_the_mean_size": 16.2, "mean_absolute_difference_in_changes_between_members_as_percent_of_their_mean_size": 28.6}, "CCSD(T) against ωB97M-V": {"on_each_member's_sign": {"agree": 2, "disagree": 0}, "on_each_pair's_order": {"agree": 1, "disagree": 0}, "mean_difference": 11.6, "mean_absolute_difference_as_percent_of_the_mean_size": 13.1, "mean_absolute_difference_in_changes_between_members_as_percent_of_their_mean_size": 40.3}}}, {"quantity": "the path's highest free energy above the separate reactants at 25 °C, in kJ/mol", "methods_and_checks": ["Each cluster is a free molecule, whose name gives the bond that breaks after a dash, or as atoms 1 and 2 of its SMILES, and one step's rate isn't a film's etch rate. The functionals' values are def2-TZVPD single points by PySCF 2.15.1, in SMD water unless another continuum is named, on B3LYP-D4's structures, which a learned potential proposed, and with B3LYP-D4's vibrations. Any CCSD(T) is Psi4 1.11's DLPNO, with MP2's correction to the basis limit and ωB97M-V's solvation. The separate reactants are the cluster alone, and the etchant with its waters, each at 1 mol/L but for water, which is pure. Every method's barrier is along the path whose top is the lowest found by ωB97M-V, though it may start from a minimum beside that path, and every method's highest free energy is on that same path, which needn't be the lowest by the other methods. These calculations missed their check against measurements. ωB97M-V's barriers are 13 kJ/mol (17%) off on average for molecules in water, and order 49 of 53 clearly different pairs rightly, but its differences are about as far off as the measured ones are large. Against films' etch rates it's 27 kJ/mol (30%) off for Si, Ge and their compounds, and 44 (54%) too low for metals' oxides. It orders only 24 of 35 clear pairs of films rightly, and wrongly makes nitride faster than silica in dilute HF, and Ge slower than Si in H₂O₂."], "members": [{"member": "SiH₃–GeH₃", "ωB97M-V": 85.1, "PBE0-D3(BJ)": 89.1, "r²SCAN-D4": 82.4, "LC-ωPBE-D3(BJ)": 101.2, "CCSD(T)": 95.4, "ωB97M-V in C-PCM": 94.0}, {"member": "SiH₂(GeH₃)–GeH₃", "ωB97M-V": 91.3, "PBE0-D3(BJ)": 94.5, "r²SCAN-D4": 90.7, "LC-ωPBE-D3(BJ)": 104.0, "CCSD(T)": 104.1, "ωB97M-V in C-PCM": 108.5}, {"member": "SiH(GeH₃)₂–GeH₃", "ωB97M-V": 105.8, "PBE0-D3(BJ)": 110.5, "r²SCAN-D4": 105.0, "LC-ωPBE-D3(BJ)": 122.6, "ωB97M-V in C-PCM": 124.8}, {"member": "Si(GeH₃)₃–GeH₃", "ωB97M-V": 123.2, "PBE0-D3(BJ)": 131.9, "r²SCAN-D4": 125.3, "LC-ωPBE-D3(BJ)": 144.1, "ωB97M-V in C-PCM": 143.8}], "agreement": {"margin": 4.0, "all methods": {"on_each_member's_sign": {"agree": 4, "disagree": 0}, "on_each_pair's_order": {"agree": 5, "disagree": 0, "too_close_to_tell": 1}}, "PBE0-D3(BJ) against ωB97M-V": {"on_each_member's_sign": {"agree": 4, "disagree": 0}, "on_each_pair's_order": {"agree": 6, "disagree": 0}, "mean_difference": 5.15, "mean_absolute_difference_as_percent_of_the_mean_size": 5.1, "mean_absolute_difference_in_changes_between_members_as_percent_of_their_mean_size": 13.4}, "r²SCAN-D4 against ωB97M-V": {"on_each_member's_sign": {"agree": 4, "disagree": 0}, "on_each_pair's_order": {"agree": 6, "disagree": 0}, "mean_difference": -0.5, "mean_absolute_difference_as_percent_of_the_mean_size": 1.5, "mean_absolute_difference_in_changes_between_members_as_percent_of_their_mean_size": 11.3}, "LC-ωPBE-D3(BJ) against ωB97M-V": {"on_each_member's_sign": {"agree": 4, "disagree": 0}, "on_each_pair's_order": {"agree": 5, "disagree": 0, "too_close_to_tell": 1}, "mean_difference": 16.6, "mean_absolute_difference_as_percent_of_the_mean_size": 16.4, "mean_absolute_difference_in_changes_between_members_as_percent_of_their_mean_size": 19.6}, "ωB97M-V in C-PCM against ωB97M-V": {"on_each_member's_sign": {"agree": 4, "disagree": 0}, "on_each_pair's_order": {"agree": 6, "disagree": 0}, "mean_difference": 16.4, "mean_absolute_difference_as_percent_of_the_mean_size": 16.2, "mean_absolute_difference_in_changes_between_members_as_percent_of_their_mean_size": 28.6}, "CCSD(T) against ωB97M-V": {"on_each_member's_sign": {"agree": 2, "disagree": 0}, "on_each_pair's_order": {"agree": 1, "disagree": 0}, "mean_difference": 11.6, "mean_absolute_difference_as_percent_of_the_mean_size": 13.1, "mean_absolute_difference_in_changes_between_members_as_percent_of_their_mean_size": 40.3}}}, {"quantity": "the free energy of the whole reaction with the neutral reagent, between separate molecules with no explicit water at 25 °C, in kJ/mol", "methods_and_checks": ["Each cluster is a free molecule, whose name gives the bond that breaks after a dash, or as atoms 1 and 2 of its SMILES, and one step's rate isn't a film's etch rate. The functionals' values are def2-TZVPD single points by PySCF 2.15.1, in SMD water unless another continuum is named, on B3LYP-D4's structures, which a learned potential proposed, and with B3LYP-D4's vibrations. Any CCSD(T) is Psi4 1.11's DLPNO, with MP2's correction to the basis limit and ωB97M-V's solvation. The separate reactants are the cluster alone, and the etchant with its waters, each at 1 mol/L but for water, which is pure.", "Against eight measured equilibria, ωB97M-V's net reactions are 28 kJ/mol (109%) too favourable for the four in which HF replaces a borate's OH, and 6 (47%) off on average for the rest.", "Against the NBS tables (Wagman et al., J. Phys. Chem. Ref. Data 11, Suppl. 2, 1982), ωB97M-V in SMD hydrates a lone HF 14 kJ/mol (43%) too weakly, and a water 4 kJ/mol (16%) too strongly, which by itself makes the side with HF too high."], "members": [{"member": "SiH₃–GeH₃", "ωB97M-V": -100.3, "PBE0-D3(BJ)": -81.8, "r²SCAN-D4": -96.2, "LC-ωPBE-D3(BJ)": -90.6, "CCSD(T)": -96.5, "ωB97M-V in C-PCM": -101.6}, {"member": "SiH₂(GeH₃)–GeH₃", "ωB97M-V": -91.7, "PBE0-D3(BJ)": -72.5, "r²SCAN-D4": -87.4, "LC-ωPBE-D3(BJ)": -81.4, "CCSD(T)": -86.2, "ωB97M-V in C-PCM": -91.9}, {"member": "SiH(GeH₃)₂–GeH₃", "ωB97M-V": -82.4, "PBE0-D3(BJ)": -62.7, "r²SCAN-D4": -78.5, "LC-ωPBE-D3(BJ)": -71.2, "CCSD(T)": -75.9, "ωB97M-V in C-PCM": -81.9}, {"member": "Si(GeH₃)₃–GeH₃", "ωB97M-V": -72.3, "PBE0-D3(BJ)": -52.2, "r²SCAN-D4": -69.0, "LC-ωPBE-D3(BJ)": -60.0, "CCSD(T)": -64.9, "ωB97M-V in C-PCM": -71.3}], "agreement": {"margin": 4.0, "all methods": {"on_each_member's_sign": {"agree": 4, "disagree": 0}, "on_each_pair's_order": {"agree": 6, "disagree": 0}}, "PBE0-D3(BJ) against ωB97M-V": {"on_each_member's_sign": {"agree": 4, "disagree": 0}, "on_each_pair's_order": {"agree": 6, "disagree": 0}, "mean_difference": 19.4, "mean_absolute_difference_as_percent_of_the_mean_size": 22.4, "mean_absolute_difference_in_changes_between_members_as_percent_of_their_mean_size": 5.7}, "r²SCAN-D4 against ωB97M-V": {"on_each_member's_sign": {"agree": 4, "disagree": 0}, "on_each_pair's_order": {"agree": 6, "disagree": 0}, "mean_difference": 3.9, "mean_absolute_difference_as_percent_of_the_mean_size": 4.5, "mean_absolute_difference_in_changes_between_members_as_percent_of_their_mean_size": 3.4}, "LC-ωPBE-D3(BJ) against ωB97M-V": {"on_each_member's_sign": {"agree": 4, "disagree": 0}, "on_each_pair's_order": {"agree": 6, "disagree": 0}, "mean_difference": 10.9, "mean_absolute_difference_as_percent_of_the_mean_size": 12.5, "mean_absolute_difference_in_changes_between_members_as_percent_of_their_mean_size": 9.3}, "CCSD(T) against ωB97M-V": {"on_each_member's_sign": {"agree": 4, "disagree": 0}, "on_each_pair's_order": {"agree": 6, "disagree": 0}, "mean_difference": 5.8, "mean_absolute_difference_as_percent_of_the_mean_size": 6.7, "mean_absolute_difference_in_changes_between_members_as_percent_of_their_mean_size": 12.6}, "ωB97M-V in C-PCM against ωB97M-V": {"on_each_member's_sign": {"agree": 4, "disagree": 0}, "on_each_pair's_order": {"agree": 6, "disagree": 0}, "mean_difference": 0.0, "mean_absolute_difference_as_percent_of_the_mean_size": 0.9, "mean_absolute_difference_in_changes_between_members_as_percent_of_their_mean_size": 8.1}}}]}